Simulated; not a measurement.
{"step": "COH* → OH* + C*", "face": "HfSi(210)", "about": "Part of a network of reactions for the thermal atomic layer deposition of HfSi on itself. The slab was cut from the crystal at rev-vdW-DF2's lattice (a = 6.878, b = 3.778, c = 5.234 Å), and is 6.0 Å thick, with its lowest 42% of atoms held and Si outermost. In rev-vdW-DF2 it had the lowest surface energy of 39 endings of 9 low-index faces that aren't polar, each in its smallest cell, at chemical potentials midway between those of the film's equilibria with its two neighbouring solids. In rev-vdW-DF2's tests of this slab with Cl, CO and an adatom, a finer k-mesh than the energies' moved an energy of adsorption by up to 0.004 eV (0.2%), a wider cell (where the site was the same) by 0.009 eV (0.5%), and more held layers by 0.07 eV (4.1%), where the percentages are of those energies' mean size.", "method": "Plane-wave PAW DFT in our DFT code. rev-vdW-DF2 made the structures and vibrations, from starts that learned potentials proposed, and r²SCAN+rVV10, optB88-vdW and RPBE are single points on those structures. optB88-vdW is close kin to rev-vdW-DF2, so their agreement shows little, and RPBE has no dispersion, so it binds large fragments too weakly. A star marks what is adsorbed. Each fragment is alone in its cell on a clean face, where a film that grows is crowded and rough. Energies are electronic, with no zero-point energy unless they say so. The slab is Hf24Si24, with its lowest 20 atoms held, in a cell of 1.07 nm² by 22.5 Å, with a dipole correction. Its k-mesh is 2×2 shifted for structures and 3×3 for energies, which are extrapolated from a Gaussian smearing of 0.2 eV. Each energy had a search for lower electronic states. rev-vdW-DF2's also tested for a magnet, and the other methods have spin only where it found one. Wavenumbers are with the slab held still, so by the reduced mass the stretch of a bond to one of its atoms is too low, by up to about half where that atom is much the lighter. Reactants and products are each at their lowest found, and apart, from runs that aren't among those timed here. Atoms count as bonded within 1.22 times the sum of their covalent radii plus 0.1 Å, and hollows of different stacking aren't told apart.", "search": "The learned potential PET-MAD began 18 scans and 40 guesses with the bonds half made, and refined the lowest, which it also tried at 24 other places. Another learned potential climbed from 32 copies of the lowest tops. DFT tried 4 of the lowest paths, and a lower one may exist. Moves between sites and conformers are taken to be faster than the step. One calculator jumped between all these structures, which is the likely cause of any warning on its trajectory's energy.", "known_errors": ["Against 15 barriers of small molecules on Ru, Rh, Ir and NiAl, derived from measurements (three are those of functionals that match molecular beams, one of them RPBE), the mean absolute error was 0.41 eV (46% of the mean size) in rev-vdW-DF2, 0.50 (55%) in r²SCAN+rVV10, 0.35 (39%) in optB88-vdW and 0.16 (18%) in RPBE. On average rev-vdW-DF2 put the 7 from the gas 0.56 eV (77%) too low, the 5 splittings on the surface 0.29 eV (31%) too low and the 3 recombinations 0.28 eV (22%) too high. In rev-vdW-DF2, 29 differences between them of over 0.2 eV (0.87 on average) were 58% off, and 86% had the right sign. So rev-vdW-DF2 missed our pass mark (0.2 eV and 25%, with differences under 50% off and 85% right in sign). RPBE met it. Trends between faces are barely tested. No measured case had a halogen, a precursor or a large ligand, or was on Mo or a silicide.", "A random 162 steps were searched again on PET-MAD alone, about three times as hard and from another seed. In rev-vdW-DF2 its top was over 0.1 eV lower (about 14% of a typical barrier) in 24, and that much higher in 11. Only 10 of the lower ones were converged saddles that lead to the products, and those were at most 0.5 eV lower.", "As a test of the program alone, VASP made r²SCAN+rVV10 single points on the same structures for 1099 steps of smaller fragments without spin. Its barriers differed from our DFT code's by a mean 0.004 eV (0.6% of their mean size), and by at most 0.03."], "outcome": "The top is a saddle that was converged on DFT's forces, with a negative curvature along its mode. DFT relaxations from its two sides gave the structures before and after it. Those could stop at 0.05 eV/Å, so either may be a shelf and no true minimum.", "top_above_the_reactants_eV": {"rev-vdW-DF2": 0.65, "r²SCAN+rVV10": 0.71, "optB88-vdW": 0.58, "RPBE": 0.63, "range": "0.13 eV, 20% of their mean size (0.13 eV without RPBE)"}, "reaction_energy_eV": {"rev-vdW-DF2": -1.02, "r²SCAN+rVV10": -0.96, "optB88-vdW": -1.16, "RPBE": -0.97, "range": "0.20 eV, 19% of their mean size (0.20 eV without RPBE)", "signs": "agree"}, "rates": {"about": "By transition-state theory, at kT/h over the highest in free energy of the top and the two sides, with no tunnelling, diffusion or count of equivalent paths. Where two fragments meet, a constant is per site, and is to be multiplied by both coverages. The adsorbate's atoms vibrate harmonically on a rigid slab, with imaginary modes and those under 50 cm⁻¹ raised to that, which understates the entropy of what is loosely bound.", "°C": [200, 300, 400], "forward": {"rev-vdW-DF2_zero_point_change_to_the_top_eV": -0.08, "rev-vdW-DF2_prefactor_over_the_top_at_300_°C_per_s": "1.1e+13", "log10_rate_constant_per_s": {"rev-vdW-DF2": [6.9, 8.0, 8.8], "r²SCAN+rVV10": [6.2, 7.5, 8.4], "optB88-vdW": [7.6, 8.6, 9.3], "RPBE": [7.1, 8.2, 9.0], "range": [1.4, 1.1, 0.9], "range_without_RPBE": [1.4, 1.1, 0.9]}}, "backward": {"rev-vdW-DF2_zero_point_change_to_the_top_eV": 0.0, "rev-vdW-DF2_prefactor_over_the_top_at_300_°C_per_s": "1.2e+12", "log10_rate_constant_per_s": {"rev-vdW-DF2": [-5.8, -2.7, -0.5], "r²SCAN+rVV10": [-5.8, -2.7, -0.5], "optB88-vdW": [-6.5, -3.3, -1.0], "RPBE": [-5.0, -2.0, 0.1], "range": [1.5, 1.3, 1.1], "range_without_RPBE": [0.7, 0.6, 0.5]}}}, "in_rev-vdW-DF2": {"apart": {"COH*": "C to 2 Hf and 1 Si; O to 1 Hf", "C*": "C to 4 Hf and 1 Si", "OH*": "O to 1 Hf"}, "along_the_path": {"before": {"eV_against_the_top_on_the_structures_mesh": -0.56, "parting_C1–O2_Å": 1.43, "bonded": "C to 2 Hf and 1 Si; O to 1 Hf"}, "top": {"eV_against_the_top_on_the_structures_mesh": 0.0, "parting_C1–O2_Å": 1.96, "bonded": "C to 2 Hf and 1 Si; O to 1 Hf"}, "after": {"eV_against_the_top_on_the_structures_mesh": -1.77, "parting_C1–O2_Å": 3.27, "bonded": "C to 4 Hf and 1 Si; O to 1 Hf"}}, "at_the_top": {"bonds_to_the_slab_Å": {"C1–Si(s)": [1.8], "C1–Hf(s)": [2.12, 2.38], "O2–Hf(s)": [2.08]}, "own_bonds_Å": {"O2–H3": 0.97}, "bader_charge_e": -1.94, "bader_charges_e": {"C1": -1.47, "O2": -1.04, "H3": 0.57}, "work_function_eV": {"clean": 4.4, "with_it": 4.47}, "d_band_centre_of_the_bonded_atoms_when_clean_eV": 1.42, "largest_move_of_a_slab_atom_Å": 0.36, "wavenumbers_cm-1": "358i 139 273 404 453 465 572 725 3688", "structure_Å": "C1 0.00 0.00 0.73; O2 1.51 0.67 1.78; H3 1.80 -0.14 2.22; Hf(s) -0.16 -1.44 -0.82; Hf(s) 1.89 1.08 -0.22; Si(s) -1.02 1.34 0.11"}}, "notes_on_the_results": {"doubts": ["C* moves an atom of the slab by 0.99 Å, so it doesn't simply lie on the face as that was cut."]}, "run_times": ["a search for a fragment's poses with the learned potential PET-MAD (51 atoms): 86 s on 16 vCPUs (Intel Xeon).", "a search for a step's saddles with the learned potential PET-MAD (51 atoms): 334 s on 16 vCPUs (AMD EPYC).", "rev-vdW-DF2 search for a saddle and its ends in our DFT code, with the learned potential PET-MAD choosing the steps, 2 runs (51 atoms): 410 to 963 s each on 16 vCPUs (AMD EPYC, Intel Xeon).", "rev-vdW-DF2 relaxation of a slab in our DFT code (48 atoms): 69 s on 16 vCPUs (Intel Xeon).", "rev-vdW-DF2 single point on a slab in our DFT code, with a search for lower electronic states, 3 runs (48 to 51 atoms): 25 to 268 s each on 16 vCPUs (AMD EPYC, Intel Xeon).", "r²SCAN+rVV10 single point on a slab in our DFT code, with a search for lower electronic states, 2 runs (48 to 51 atoms): 90 to 94 s each on 16 vCPUs (AMD EPYC).", "optB88-vdW single point on a slab in our DFT code, with a search for lower electronic states, 2 runs (48 to 51 atoms): 36 to 50 s each on 16 vCPUs (AMD EPYC).", "RPBE single point on a slab in our DFT code, with a search for lower electronic states, 2 runs (48 to 51 atoms): 24 to 32 s each on 16 vCPUs (AMD EPYC).", "searches for saddles and their ends with a learned potential, and not DFT (51 atoms): 18 s on one shared H100.", "rev-vdW-DF2 force constants of an adsorbate by finite differences in our DFT code (51 atoms): 392 s on 16 vCPUs (AMD EPYC)."]}